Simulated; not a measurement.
{"formula": "InMo3Se3", "space_group": "P6_3/m", "property": "Seebeck coefficient against doping and temperature", "of": {"carriers": "electrons"}, "method": {"name": "Boltzmann equation at a constant relaxation time, on r²SCAN's bands with spin–orbit coupling and without rVV10", "program": "The DFT code and BoltzTraP2 26.3.1", "known_error": "In our tests on six undoped semimetals at 300 K, it had the wrong sign in four, and missed the measured coefficients by 9 to 177 μV/K. In later tests with the DFT code on ScAs and WSi₂, whose bands overlap by over 1 eV, it had the right signs, and missed their small coefficients by up to 7 μV/K. Our only test on a doped crystal whose bands overlap by over 0.1 eV in r²SCAN was Cu₃SbSe₄, which is really a semiconductor, and there it missed measured coefficients by up to 340 μV/K."}, "notes": ["BoltzTraP2 interpolated the bands from 481 k-points that symmetry leaves distinct, and misses further points near the edges by about 6 meV.", "Each mass is that of one parabolic band with as many electrons and the same conductivity or Seebeck coefficient. Those are of the electrons alone, and count the undoped crystal's own among them.", "While one sign of carrier conducts, the coefficient depends on how the relaxation time changes with energy, and not on its length. The second set of values has scattering in proportion to the density of states, which in doped crystals missed measurements by more, nearly always falling short, and sometimes had the wrong sign. Among undoped semimetals it had the measured sign in CoSi, NbP, NbAs, TaAs and ScAs, but on r²SCAN's bands not in Fe₂VAl.", "Doping only moves the Fermi level in the static crystal's bands, which is crude at 10²¹ per cm³. Phonon drag and polarons are left out, and whether the crystal can be so doped or so heated isn't calculated."], "caution": "Some of these results are doubtful; see the notes after them.", "values": {"net_doping_per_cm3": [1e+18, 1e+19, 1e+20, 1e+21], "seebeck_coefficient_microvolt_per_K": {"300 K": [11, 7, -26, -20], "600 K": [1, 0, -5, -14], "900 K": [-4, -4, -4, -15]}, "seebeck_coefficient_with_scattering_by_density_of_states_microvolt_per_K": {"300 K": [2, -4, -35, 135], "600 K": [1, 1, 0, 115], "900 K": [7, 7, 13, 87]}, "seebeck_coefficient_by_axis_microvolt_per_K": {"a": {"300 K": [-1, 0, -4, -140], "600 K": [-51, -53, -84, -162], "900 K": [-141, -144, -170, -182]}, "c": {"300 K": [11, 7, -26, -15], "600 K": [1, 1, -4, -9], "900 K": [-3, -3, -3, -10]}}, "conductivity_over_relaxation_time_1e18_per_ohm_m_s": {"300 K": [60, 59, 65, 65], "600 K": [67, 67, 68, 68], "900 K": [68, 68, 68, 71]}, "conductivity_over_relaxation_time_by_axis_1e18_per_ohm_m_s": {"a": {"300 K": [0.47, 0.47, 0.46, 3.8], "600 K": [0.48, 0.48, 0.55, 3.4], "900 K": [0.6, 0.61, 0.74, 3.1]}, "c": {"300 K": [180, 180, 200, 190], "600 K": [200, 200, 200, 200], "900 K": [200, 200, 200, 210]}}, "undoped_seebeck_coefficient_microvolt_per_K": {"300 K": 11, "600 K": 1, "900 K": -4}, "undoped_seebeck_coefficient_with_scattering_by_density_of_states_microvolt_per_K": {"300 K": 3, "600 K": 1, "900 K": 7}, "undoped_seebeck_coefficient_by_axis_microvolt_per_K": {"a": {"300 K": -1, "600 K": -51, "900 K": -141}, "c": {"300 K": 11, "600 K": 1, "900 K": -3}}, "undoped_conductivity_over_relaxation_time_1e18_per_ohm_m_s": {"300 K": 60, "600 K": 67, "900 K": 68}, "undoped_conductivity_over_relaxation_time_by_axis_1e18_per_ohm_m_s": {"a": {"300 K": 0.47, "600 K": 0.48, "900 K": 0.6}, "c": {"300 K": 180, "600 K": 200, "900 K": 200}}, "undoped_carriers_of_each_sign_per_cm3": {"300 K": 4.9e+19, "600 K": 7.5e+19, "900 K": 1.2e+20}, "fermi_level_above_the_conduction_band_bottom_eV": {"300 K": [0.11, 0.11, 0.16, 0.39], "600 K": [0.1, 0.11, 0.16, 0.36], "900 K": [0.09, 0.09, 0.13, 0.32]}, "conductivity_mass_in_electron_masses": {"300 K": [0.048, 0.049, 0.055, 0.44], "600 K": [0.066, 0.067, 0.079, 0.42], "900 K": [0.11, 0.12, 0.13, 0.42]}, "seebeck_mass_in_electron_masses": {"300 K": [0.54, 0.54, 0.51, 0.66], "600 K": [0.42, 0.42, 0.35, 0.3], "900 K": [0.44, 0.44, 0.42, 0.41]}, "highest_power_factor_over_relaxation_time_1e10_W_per_m_K2_s": {"300 K": 5.0, "600 K": 1.4, "900 K": 1.7}, "doping_at_that_power_factor_per_cm3": {"300 K": 1e+20, "600 K": 1e+21, "900 K": 1e+21}, "seebeck_coefficient_at_that_power_factor_microvolt_per_K": {"300 K": -27, "600 K": -14, "900 K": -15}, "overlap_of_these_bands_eV": 0.12}, "structure": {"cell": {"a": 8.889, "c": 4.487}, "sites": [["In", "2c", "1/3", "2/3", 0.25], ["Mo", "6h", 0.1516, -0.0339, 0.25], ["Se", "6h", -0.0701, 0.6292, 0.25]], "relaxed_in": "r²SCAN+rVV10", "starting_structure": "a calculated one from the Materials Project"}, "ground_state": {"method": "r²SCAN+rVV10", "program": "dft", "energy_above_hull_meV_per_atom": 6, "magnetic_order": "none"}, "notes_on_the_results": {"notes": ["The undoped crystal's own electrons and holes change the coefficient by 10 μV/K or more up to 10²⁰ per cm³ at 300 K, up to 10²⁰ at 600 K and up to 10²¹ at 900 K, and the second set's often at heavier doping and lower temperature too. Those values, of which some even have their sign reversed, hang on the overlap, and on giving electrons and holes the same relaxation time. r²SCAN can close a real gap. HSE06 gives these bands no gap.", "The bands have an overlap of 0.12 eV, against an overlap of 0.15 eV without spin–orbit coupling. A narrow gap or an overlap can change much with the method, and these results with it.", "Within 0.3 eV of their bottom, the conduction bands have minima at A (one valley). Valleys with a barrier of under 15 meV between them count as one.", "If the real crystal has a gap, even HSE06 may leave it too narrow or closed, since the structure was relaxed without one, which can move the bonds that set it.", "The undoped values hang on the overlap, and the coefficient above all on the assumption that electrons and holes have the same relaxation time. At 900 K the two sets disagree even in its sign, so the bands alone don't settle it.", "The values without an axis are for grains of all orientations side by side. It can conduct under 5% as well in the plane of a and b as it does at best, so the coefficient there is of little use, and a few carriers of the other sign can set it.", "The highest power factor is sought among the dopings of 10¹⁷ to 10²¹ per cm³ that give the coefficient the carriers' own sign, and leave the Fermi level within 0.5 eV of the overlap. At 600 and 900 K it is still rising at one of those limits. At 300, 600 and 900 K its coefficient is under 100 μV/K in size, so the carriers' own conduction of heat would leave a poor thermoelectric.", "The remaining notes are on the crystal's structure and ground state.", "The crystal's relaxation moved far from the starting structure.", "The ground state's bands, in r²SCAN+rVV10, touch or overlap only slightly, and that functional can close a real gap."]}, "run_times": {"this_property": ["r²SCAN single point, 2 runs (14 atoms): 11 s (45 k-points) and 17 s (225 k-points) on 4 vCPUs (AMD EPYC).", "r²SCAN single point with band energies, 2 runs (14 atoms, 112 k-points): 10 s (bands at 57 k-points) and 23 s (bands at 332 k-points) on 16 vCPUs (AMD EPYC).", "r²SCAN single point with band energies (14 atoms, 112 k-points, bands at 8 k-points): 16 s on 4 vCPUs (AMD EPYC).", "r²SCAN+SOC single point with band energies, 5 runs (14 atoms, 112 k-points): from 22 s (bands at 25 k-points) to 88 s (bands at 127 k-points) on 16 vCPUs (AMD EPYC), summing to 5.0 min.", "BoltzTraP2, band interpolation and Boltzmann transport (14 atoms, 9 bands, 481 irreducible k-points): 25 s on 4 vCPUs (Intel Xeon).", "BoltzTraP2, band interpolation and search for valleys (14 atoms, 9 bands, 481 irreducible k-points): 17 s on 4 vCPUs (Intel Xeon).", "Together these used 95 vCPU-minutes."]}}